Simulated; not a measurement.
{"series": "H on As's site in AlAs, at each charge, as a scatterer of heat", "what_changes": "the charge", "about": "These values are gathered from the members' own records, and the series may have further members that aren't given here. A pair of members is compared in the methods that have both. The methods disagree on it if two put it in opposite orders, each by more than any stated margin, and it's otherwise too close to tell if one is within that margin. Signs are counted likewise. A percentage is null where the mean size is within the margin. Agreement between methods doesn't show that they're right.", "quantities": [{"quantity": "the thermal resistivity that 1e20 defects per cm³ add at 300 K, in m K/kW", "methods_and_checks": ["Each value is from VASP's force constants in that method, our T-matrix for one defect, and phono3py's Boltzmann equation, with our own sum over the three lowest branches. HSE06 and PBEsol take part of their force constants from r²SCAN, so the three aren't independent. Scattering by free carriers is left out, and for dopants that give them the measured added resistivity is typically four times r²SCAN's. For other impurities r²SCAN's is typically off by a factor of 1.6, either way. Both missed our pass mark of 1.5. Defects nearly always lower the conductivity, so the tally of signs says little here."], "members": [{"member": "a charge of +2", "note": "In r²SCAN the guest has moved 1.0 Å off the site of the As that it replaces, so it isn't a plain substitution.", "r²SCAN": 28.9, "HSE06": 29.6, "PBEsol": 34.3}, {"member": "a charge of 0", "note": "In r²SCAN the guest has moved 1.4 Å off the site of the As that it replaces, so it isn't a plain substitution, and is more like an interstitial beside a vacancy.", "r²SCAN": 27.0, "HSE06": 26.2, "PBEsol": 31.8}], "agreement": {"all methods": {"on_each_member's_sign": {"agree": 2, "disagree": 0}, "on_each_pair's_order": {"agree": 1, "disagree": 0}}, "HSE06 against r²SCAN": {"on_each_member's_sign": {"agree": 2, "disagree": 0}, "on_each_pair's_order": {"agree": 1, "disagree": 0}, "mean_difference": -0.05, "mean_absolute_difference_as_percent_of_the_mean_size": 2.7, "mean_absolute_difference_in_changes_between_members_as_percent_of_their_mean_size": 78.9}, "PBEsol against r²SCAN": {"on_each_member's_sign": {"agree": 2, "disagree": 0}, "on_each_pair's_order": {"agree": 1, "disagree": 0}, "mean_difference": 5.1, "mean_absolute_difference_as_percent_of_the_mean_size": 18.2, "mean_absolute_difference_in_changes_between_members_as_percent_of_their_mean_size": 31.6}}}, {"quantity": "the fall in the conductivity, as a mean over directions, at 300 K with 1e20 defects per cm³, in per cent", "methods_and_checks": ["Each value is from VASP's force constants in that method, our T-matrix for one defect, and phono3py's Boltzmann equation, with our own sum over the three lowest branches. HSE06 and PBEsol take part of their force constants from r²SCAN, so the three aren't independent. Scattering by free carriers is left out, and for dopants that give them the measured added resistivity is typically four times r²SCAN's. For other impurities r²SCAN's is typically off by a factor of 1.6, either way. Both missed our pass mark of 1.5. Defects nearly always lower the conductivity, so the tally of signs says little here."], "members": [{"member": "a charge of +2", "note": "In r²SCAN the guest has moved 1.0 Å off the site of the As that it replaces, so it isn't a plain substitution.", "r²SCAN": 74.3, "HSE06": 74.7, "PBEsol": 70.8}, {"member": "a charge of 0", "note": "In r²SCAN the guest has moved 1.4 Å off the site of the As that it replaces, so it isn't a plain substitution, and is more like an interstitial beside a vacancy.", "r²SCAN": 73.0, "HSE06": 72.3, "PBEsol": 69.2}], "agreement": {"margin": 1.0, "all methods": {"on_each_member's_sign": {"agree": 2, "disagree": 0}, "on_each_pair's_order": {"agree": 1, "disagree": 0}}, "HSE06 against r²SCAN": {"on_each_member's_sign": {"agree": 2, "disagree": 0}, "on_each_pair's_order": {"agree": 1, "disagree": 0}, "mean_difference": -0.15, "mean_absolute_difference_as_percent_of_the_mean_size": 0.7, "mean_absolute_difference_in_changes_between_members_as_percent_of_their_mean_size": 84.6}, "PBEsol against r²SCAN": {"on_each_member's_sign": {"agree": 2, "disagree": 0}, "on_each_pair's_order": {"agree": 1, "disagree": 0}, "mean_difference": -3.65, "mean_absolute_difference_as_percent_of_the_mean_size": 5.0, "mean_absolute_difference_in_changes_between_members_as_percent_of_their_mean_size": 23.1}}}, {"quantity": "the guest's mean stiffness against being moved alone, as a change in per cent from that of the atom that it replaces", "methods_and_checks": ["Each value is from VASP's force constants in that method, our T-matrix for one defect, and phono3py's Boltzmann equation, with our own sum over the three lowest branches. HSE06 and PBEsol take part of their force constants from r²SCAN, so the three aren't independent. Scattering by free carriers is left out, and for dopants that give them the measured added resistivity is typically four times r²SCAN's. For other impurities r²SCAN's is typically off by a factor of 1.6, either way. Both missed our pass mark of 1.5."], "members": [{"member": "a charge of +2", "note": "In r²SCAN the guest has moved 1.0 Å off the site of the As that it replaces, so it isn't a plain substitution.", "r²SCAN": -81.0, "HSE06": -82.0, "PBEsol": -81.0}, {"member": "a charge of 0", "note": "In r²SCAN the guest has moved 1.4 Å off the site of the As that it replaces, so it isn't a plain substitution, and is more like an interstitial beside a vacancy.", "r²SCAN": -75.0, "HSE06": -76.0, "PBEsol": -75.0}], "agreement": {"margin": 2.0, "all methods": {"on_each_member's_sign": {"agree": 2, "disagree": 0}, "on_each_pair's_order": {"agree": 1, "disagree": 0}}, "HSE06 against r²SCAN": {"on_each_member's_sign": {"agree": 2, "disagree": 0}, "on_each_pair's_order": {"agree": 1, "disagree": 0}, "mean_difference": -1.0, "mean_absolute_difference_as_percent_of_the_mean_size": 1.3, "mean_absolute_difference_in_changes_between_members_as_percent_of_their_mean_size": 0.0}, "PBEsol against r²SCAN": {"on_each_member's_sign": {"agree": 2, "disagree": 0}, "on_each_pair's_order": {"agree": 1, "disagree": 0}, "mean_difference": 0.0, "mean_absolute_difference_as_percent_of_the_mean_size": 0.0, "mean_absolute_difference_in_changes_between_members_as_percent_of_their_mean_size": 0.0}}}]}